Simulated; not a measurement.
{"formula": "Ca2Pt2Sn3", "space_group": "C2/m", "property": "Mössbauer parameters", "of": {"nucleus": "119Sn"}, "method": {"name": "r²SCAN", "program": "dft", "known_error": "In our tests its isomer shifts missed 27 measured ones by 0.12 mm/s on average, and its splittings were typically a quarter off, and too large for tin(II)."}, "notes": ["The parameters are for atoms at rest. Velocities are for the γ ray of 23.87 keV. The splitting has the sign of eQVzz, for the excited level's tabulated quadrupole moment Q of −132 mb (Stone, IAEA, INDC(NDS)-0833, 2021). A site's number counts its element's sites in the structure's order.", "The isomer shift is against CaSnO₃ or SnO₂, from the density at the nucleus by a straight line that is fitted to the measured shifts of 27 sites. How well it ranks similar crystals hasn't been tested.", "Spin–orbit coupling is left out, which can move the gradients at and beside Pt and Sn. In our tests it moved some heavy elements' by next to nothing, and Bi's in Bi₂Se₃ by over half."], "values": {"sites": {"Sn1": {"isomer_shift_mm_per_s": 1.66, "quadrupole_splitting_mm_per_s": -1.25, "Vzz_1e21_V_per_m2": 15.1, "asymmetry": 0.07, "Vzz_axis": "towards a neighbouring Sn"}, "Sn2": {"isomer_shift_mm_per_s": 1.96, "quadrupole_splitting_mm_per_s": -0.93, "Vzz_1e21_V_per_m2": 11.2, "asymmetry": 0.15, "Vzz_axis": "at 61° to its shortest bond (to Pt)"}}, "mean_isomer_shift_mm_per_s": 1.86}, "structure": {"cell": {"a": 10.935, "b": 4.305, "c": 7.539, "beta": 114.59}, "sites": [["Ca", "4i", 0.3492, 0, 0.202], ["Pt", "4i", 0.3579, 0, 0.7708], ["Sn", "2a", 0, 0, 0], ["Sn", "4i", 0.1229, 0, 0.45]], "relaxed_in": "r²SCAN", "starting_structure": "a calculated one from the Alexandria database"}, "ground_state": {"method": "r²SCAN", "program": "dft", "energy_above_hull_meV_per_atom": 104, "magnetic_order": "none"}, "notes_on_the_results": {"notes": ["By Löwdin's projections, Sn1's valence shell holds 1.39 s and 3.04 p electrons, of which the p orbital along the axis of Vzz holds 0.82 electrons, and the two across it 1.11 each on average; Sn2's valence shell holds 1.45 s and 2.78 p electrons, of which the p orbital along the axis of Vzz holds 0.82 electrons, and the two across it 0.98 each on average. These counts move charge from anions to cations, so they compare only between sites with like neighbours, and to about 0.03 electron. In our tests such counts followed large changes of a gradient, but not always those of about 10%. In a few test crystals an s electron was worth about +3.6 mm/s of shift, and a p electron −0.4."]}, "run_times": {"this_property": ["r²SCAN single point with electric field gradients, 2 runs (7 atoms): 17 s (1,152 k-points) and 25 s (2,673 k-points) on 16 vCPUs (AMD EPYC).", "r²SCAN single point (7 atoms, 525 k-points): 36 s on 4 vCPUs (Intel Xeon).", "Together these used 14 vCPU-minutes."]}}